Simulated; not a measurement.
{"formula": "Rb4Ag2BiSb", "space_group": "Amm2", "property": "Bader charges", "method": {"name": "r²SCAN+rVV10, with Bader's analysis of the density", "program": "our DFT code", "known_error": "In our tests on over 100 crystals, our DFT code's and VASP's mean charges of an element differed by 0.01 e in the median, and by about 0.3 e at most, in perchlorates, where our DFT code's match a calculation with all the electrons."}, "notes": ["A Bader charge is not an oxidation state: in a salt it's usually smaller, and in an alloy it also counts how the atoms share the space.", "Our own script averages the atoms' charges, and gives any maximum of the density on a bond between two like atoms of a non-metal or metalloid to those atoms.", "The values leave out spin–orbit coupling.", "The remaining notes are on the crystal's structure and ground state.", "The gap in r²SCAN+rVV10 is typically 20 to 30% too narrow, by our tests.", "With spin–orbit coupling a gap in r²SCAN+rVV10 is usually too narrow, so it needn't be nearer the real one than the gap without."], "values": {"mean_charges_e": {"Rb": 0.72, "Ag": -0.35, "Bi": -1.08, "Sb": -1.1}, "mean_basin_volumes_Å3": {"Rb": 31.7, "Ag": 35.1, "Bi": 53.1, "Sb": 50.7}}, "structure": {"cell": {"a": 6.504, "b": 10.967, "c": 8.444}, "sites": [["Rb", "4d", 0, 0.1683, 0], ["Rb", "4e", 0.5, 0.1722, 0.304], ["Ag", "4c", 0.2562, 0, 0.6583], ["Bi", "2a", 0, 0, 0.3964], ["Sb", "2b", 0.5, 0, 0.9164]], "relaxed_in": "r²SCAN+rVV10", "starting_structure": "a calculated one from the Open Quantum Materials Database"}, "ground_state": {"method": "r²SCAN+rVV10", "program": "our DFT code", "energy_above_hull_meV_per_atom": 0, "magnetic_order": "none"}, "run_times": {"this_property": ["Our DFT code, r²SCAN+rVV10 single point with Bader charges (8 atoms, 144 k-points): 47 s on 4 vCPUs (Intel Xeon)."]}}